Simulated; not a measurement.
{"formula": "BeZnGe2As4", "space_group": "I-42m", "property": "piezoelectric response", "method": {"name": "r²SCAN, from the Berry phases and stresses of strained cells, the Born charges and the vibrations at Γ, at 0 K", "program": "dft", "known_error": "In our tests of r²SCAN on three crystals like wurtzite, d₃₃ was 2 to 20% from the measured one, and a soft crystal's coefficients, or those whose electrons' and atoms' parts largely cancel, can be much further off."}, "caution": "Some of these results are doubtful; see the notes after them.", "structure": {"cell": {"a": 5.536, "c": 10.987}, "sites": [["Be", "2a", 0, 0, 0], ["Zn", "2b", 0, 0, 0.5], ["Ge", "4d", 0, 0.5, 0.25], ["As", "8i", 0.2367, 0.2367, 0.1157]], "relaxed_in": "r²SCAN", "starting_structure": "a calculated one from the Alexandria database"}, "values": {"largest_longitudinal_e_C_per_m2": null, "largest_longitudinal_d_pC_per_N": null, "largest_shear_d_pC_per_N": null, "size_of_hydrostatic_d_pC_per_N": null, "largest_longitudinal_g_mV_m_per_N": null, "largest_thickness_coupling_k2_percent": null, "largest_shear_thickness_coupling_k2_percent": null, "largest_clamped_film_e31f_C_per_m2": null, "largest_harvesting_figure_GPa": null, "e_C_per_m2": null, "d_pC_per_N": null}, "ground_state": {"method": "r²SCAN", "program": "dft", "energy_above_hull_meV_per_atom": 15, "magnetic_order": "none"}, "notes_on_the_results": {"notes": ["No reliable coefficients were found. A strained cell's Berry phase couldn't be found, as happens where a gap nearly closes.", "Its numbers would have been too unsure to count in any case. In r²SCAN the gap is only 0.09 eV, under our limit of 0.1 eV, below which the response to a field may not be converged.", "The remaining notes are on the crystal's structure and ground state.", "In r²SCAN, a gap as narrow as this crystal's is often half the real one, or less."]}, "run_times": {"this_property": ["r²SCAN DFPT Γ-point phonons, permittivity and Born charges with their ground state (8 atoms, 245 k-points, further k-points of its own for the field's response): 76 s on 16 vCPUs (AMD EPYC).", "r²SCAN single point with Berry-phase polarisation (8 atoms, 8×8×8 k-mesh): 67 s on 4 vCPUs (AMD EPYC).", "r²SCAN single point with Berry-phase polarisation, 2 runs (8 atoms, 8×8×8 k-mesh): 42 to 43 s each on 16 vCPUs (AMD EPYC).", "r²SCAN single point with Berry-phase polarisation, stopped by an error, 2 runs (8 atoms, 8×8×8 k-mesh): 20 to 21 s each on 16 vCPUs (AMD EPYC).", "Together these used 58 vCPU-minutes."]}}